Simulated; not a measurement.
{"formula": "Ti2Ni2Sn", "space_group": "P4_2/mnm", "property": "Mössbauer parameters", "of": {"nucleus": "119Sn"}, "method": {"name": "r²SCAN", "program": "dft", "known_error": "In our tests its isomer shifts missed 27 measured ones by 0.12 mm/s on average, and its splittings were typically a quarter off, and too large for tin(II)."}, "notes": ["The parameters are for atoms at rest. Velocities are for the γ ray of 23.87 keV. The splitting has the sign of eQVzz, for the excited level's tabulated quadrupole moment Q of −132 mb (Stone, IAEA, INDC(NDS)-0833, 2021).", "The isomer shift is against CaSnO₃ or SnO₂, from the density at the nucleus by a straight line that is fitted to the measured shifts of 27 sites. How well it ranks similar crystals hasn't been tested.", "Spin–orbit coupling is left out, which can move the gradients at and beside Sn. In our tests it moved some heavy elements' by next to nothing, and Bi's in Bi₂Se₃ by over half."], "caution": "The crystal's structure or ground state is in some doubt; see the notes after the results.", "values": {"sites": {"Sn": {"isomer_shift_mm_per_s": 1.48, "quadrupole_splitting_mm_per_s": -1.19, "Vzz_1e21_V_per_m2": 14.4, "asymmetry": 0, "Vzz_axis": "along c"}}}, "structure": {"cell": {"a": 6.767, "c": 6.413}, "sites": [["Ti", "4f", 0.1453, 0.1453, 0], ["Ti", "4g", 0.3168, 0.6832, 0], ["Ni", "8j", 0.3722, 0.3722, 0.2056], ["Sn", "4d", 0, 0.5, 0.25]], "relaxed_in": "r²SCAN", "starting_structure": "a calculated one from the Materials Cloud three-dimensional crystals database, as copied in the data set Massive Atomic Diversity"}, "ground_state": {"method": "r²SCAN", "program": "dft", "energy_above_hull_meV_per_atom": 13, "magnetic_order": "none"}, "notes_on_the_results": {"notes": ["By Löwdin's projections, Sn's valence shell holds 1.39 s and 3.26 p electrons, of which the p orbital along the axis of Vzz holds 0.94 electrons, and the two across it 1.16 each on average. These counts move charge from anions to cations, so they compare only between sites with like neighbours, and to about 0.03 electron. In our tests such counts followed large changes of a gradient, but not always those of about 10%. In a few test crystals an s electron was worth about +3.6 mm/s of shift, and a p electron −0.4.", "The remaining notes are on the crystal's structure and ground state.", "Learned potentials relaxed some other structures of this formula and put them higher, and DFT didn't calculate them, so one may still be lower."]}, "run_times": {"this_property": ["r²SCAN single point with electric field gradients, 2 runs (20 atoms): 18 s (288 k-points) and 22 s (640 k-points) on 16 vCPUs (AMD EPYC).", "r²SCAN single point (20 atoms, 288 k-points): 20 s on 16 vCPUs (AMD EPYC).", "Together these used 16 vCPU-minutes."]}}